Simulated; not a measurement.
{"formula": "C6H18Cl2MnN18O4", "space_group": "P3", "property": "Bader charges", "method": {"name": "r²SCAN+rVV10, with Bader's analysis of the density", "program": "our DFT code", "known_error": "In our tests on over 100 crystals, our DFT code's and VASP's mean charges of an element differed by 0.01 e in the median, and by about 0.3 e at most, in perchlorates, where our DFT code's match a calculation with all the electrons."}, "notes": ["Sites are numbered by element in the order of the structure's list, and are given only where an element's atoms differ by 0.05 e or more.", "A Bader charge is not an oxidation state: in a salt it's usually smaller, and in an alloy it also counts how the atoms share the space.", "Our own script averages the atoms' charges, and gives any maximum of the density on a bond between two like atoms of a non-metal or metalloid to those atoms.", "The remaining notes are on the crystal's structure and ground state.", "Without a U, the gap in r²SCAN+rVV10 of a compound with moments on an open d shell can be several times too narrow.", "r²SCAN+rVV10 can choose the wrong magnetic order, or give one to a crystal that really has none."], "caution": "The crystal's structure or ground state is in some doubt; see the notes after the results.", "values": {"mean_charges_e": {"Mn": 1.48, "C": 1.35, "O": -1.06, "N": -0.84, "H": 0.4, "Cl": 1.27}, "charges_of_unlike_sites_e": {"C1": 1.06, "C2": 1.65, "N1": -0.89, "N2": -0.81, "N3": -0.78, "N4": -0.89, "N5": -0.97, "N6": -0.7, "H1": 0.43, "H2": 0.19, "H3": 0.44, "H4": 0.43, "H5": 0.48, "H6": 0.42, "Cl1": 3.31, "Cl2": -0.77}, "mean_basin_volumes_Å3": {"Mn": 10.8, "C": 6.4, "O": 15.9, "N": 13.1, "H": 3.8, "Cl": 19.1}}, "structure": {"cell": {"a": 9.263, "c": 6.138}, "sites": [["Mn", "1a", 0, 0, -0.0084], ["C", "3d", 0.0637, 0.4103, 0.5997], ["C", "3d", 0.3277, 0.025, 0.9205], ["O", "1b", "1/3", "2/3", 0.8813], ["O", "3d", 0.1914, 0.6776, 0.1961], ["N", "3d", 0.0372, 0.2184, 0.8233], ["N", "3d", 0.0935, 0.2876, 0.6174], ["N", "3d", 0.2415, 0.1246, 0.2098], ["N", "3d", 0.3602, 0.0851, 0.1253], ["N", "3d", 0.4359, 0.0124, 0.7841], ["N", "3d", 0.4671, 0.3963, 0.8287], ["H", "3d", 0.0289, 0.6509, 0.8254], ["H", "3d", 0.0928, 0.4927, 0.4617], ["H", "3d", 0.2163, 0.0815, 0.3662], ["H", "3d", 0.2916, 0.251, 0.2118], ["H", "3d", 0.4811, 0.1616, 0.1714], ["H", "3d", 0.4806, 0.3314, 0.7032], ["Cl", "1b", "1/3", "2/3", 0.1171], ["Cl", "1c", "2/3", "1/3", 0.4234]], "relaxed_in": "r²SCAN+rVV10", "starting_structure": "a measured one from the Crystallography Open Database"}, "ground_state": {"method": "r²SCAN+rVV10", "program": "our DFT code", "energy_above_hull_meV_per_atom": 440, "magnetic_order": "ferromagnetic", "kind_of_order_is_decided_in_this_method": false}, "notes_on_the_results": {"notes": ["The remaining notes are on the crystal's structure and ground state.", "Its volume ends 6% smaller than in the measured structure from which it began. The calculation leaves out thermal and zero-point expansion.", "The magnetic order is undecided, since the lowest states are too close to rank with confidence."]}, "run_times": {"this_property": ["Our DFT code, r²SCAN+rVV10 single point with Bader charges (49 atoms, 96 k-points, spin-polarised): 77 s on 16 vCPUs (AMD EPYC)."]}}